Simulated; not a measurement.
{"formula": "CoNi2Rh", "space_group": "I-4m2", "property": "orbital make-up of the electronic states", "method": {"name": "r²SCAN, with Löwdin's projections of the states", "program": "our DFT code", "known_error": "In our tests on 61 crystals, our DFT code and VASP agreed within 0.05 eV on a centre and 1 point on a share nine times in ten, but another choice of orbitals often changes a share by 10 to 60% of itself, and typically moves a centre by 0.1 eV, or by 0.3 for an early metal's d and 0.7 for a metal's p."}, "notes": ["Our DFT code projects the states on free atoms' orbitals, made orthogonal by Löwdin's method, and our own script averages over energy, so counts and shares are approximate.", "A shell's centre is the mean energy of the middle 80% of its filled states, over all its element's atoms, and its marks are the means around their 10% and 90% points. Its count includes its share of the bonds, so a formally empty shell has one too.", "Energies are from the Fermi level, and states are counted down to −12 eV. A shell may have gaps between its marks, so its centre is a mean and needn't be a level. Weight in a distant band can pull a mark far out, and the centre too.", "Densities of states are of both spins, and are converged to about 5%, except beside narrow peaks and in dips. Those at the Fermi level are averaged over about 0.1 eV, so beside a steep edge they take in its tail.", "The rest of the states lies in shells that aren't named, such as most elements' outer s, or in no orbital, as between the atoms. Most metals' empty p shells aren't projected on, so their neighbours' counts and shares take in part of that weight.", "The remaining notes are on the crystal's structure and ground state.", "r²SCAN can give a metal moments that are too large, or that the real one lacks, and can choose the wrong order."], "caution": "The crystal's structure or ground state is in some doubt; see the notes after the results.", "structure": {"cell": {"a": 3.655, "c": 6.972}, "sites": [["Co", "2a", 0, 0, 0], ["Ni", "2b", 0, 0, 0.5], ["Ni", "2c", 0, 0.5, 0.25], ["Rh", "2d", 0, 0.5, 0.75]], "relaxed_in": "r²SCAN", "starting_structure": "a calculated one from the Alexandria database"}, "values": {"filled_shells": {"Co 3d": {"electrons_per_atom": 7.6, "centre_eV": -3.04, "lower_mark_eV": -5.1, "upper_mark_eV": -0.8}, "Ni 3d": {"electrons_per_atom": 8.8, "centre_eV": -2.24, "lower_mark_eV": -4.3, "upper_mark_eV": -0.8}, "Rh 4d": {"electrons_per_atom": 8.4, "centre_eV": -3.2, "lower_mark_eV": -5.4, "upper_mark_eV": -0.8}}, "states_at_the_fermi_level_per_eV_per_atom": 0.82, "mean_states_per_eV_per_atom_in_ranges_from_the_fermi_level": {"−1.5 to 0 eV": 1.53, "−0.3 to 0 eV": 0.79, "0 to 0.3 eV": 0.73, "0 to 1.5 eV": 0.89}, "shares_at_the_fermi_level_percent": {"Ni 3d": 50, "Co 3d": 23, "Rh 4d": 16, "the rest": 11}, "states_at_the_fermi_level_per_eV_per_atom_of_its_element": {"Co 3d": 0.74, "Ni 3d": 0.82, "Rh 4d": 0.52}}, "ground_state": {"method": "r²SCAN", "program": "our DFT code", "energy_above_hull_meV_per_atom": 0, "magnetic_order": "ferromagnetic"}, "notes_on_the_results": {"notes": ["Within 1.5 eV of the Fermi level the density of states, per eV and atom and averaged over about 0.1 eV, is highest (2.40) at −0.85 eV. Within 1.5 eV of the Fermi level it is lowest (0.33) at the upper end of that range.", "The remaining notes are on the crystal's structure and ground state.", "The ground state leaves out spin–orbit coupling, which is strong on Rh, and can change or remove the moments, and with them the order and any gap."]}, "run_times": {"this_property": ["Our DFT code, r²SCAN single point with density of states (4 atoms, 11×11×11 k-mesh, 20×20×20 k-mesh for the density of states, spin-polarised): 40 s on 16 vCPUs (AMD EPYC)."]}}